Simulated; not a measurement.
{"formula": "NbNiZn", "space_group": "P6_3/mmc", "property": "Bader charges", "method": {"name": "r²SCAN, with Bader's analysis of the density", "program": "our DFT code", "known_error": "In our tests on over 100 crystals, our DFT code's and VASP's mean charges of an element differed by 0.01 e in the median, and by about 0.3 e at most, in perchlorates, where our DFT code's match a calculation with all the electrons."}, "notes": ["A Bader charge is not an oxidation state: in a salt it's usually smaller, and in an alloy it also counts how the atoms share the space.", "Our own script averages the atoms' charges, and gives any maximum of the density on a bond between two like atoms of a non-metal or metalloid to those atoms.", "Electrons between the atoms, as in an electride, count as an atom's unless the density has a maximum there."], "structure": {"cell": {"a": 4.276, "c": 5.187}, "sites": [["Nb", "2a", 0, 0, 0], ["Ni", "2c", "1/3", "2/3", 0.25], ["Zn", "2d", "1/3", "2/3", 0.75]], "relaxed_in": "r²SCAN", "starting_structure": "a calculated one from the Alexandria database"}, "values": {"mean_charges_e": {"Nb": 0.86, "Ni": -0.62, "Zn": -0.23}, "mean_basin_volumes_Å3": {"Nb": 14.2, "Ni": 13.8, "Zn": 13.1}}, "ground_state": {"method": "r²SCAN", "program": "our DFT code", "energy_above_hull_meV_per_atom": 23, "magnetic_order": "none"}, "run_times": {"this_property": ["Our DFT code, r²SCAN single point with Bader charges (6 atoms, 1,440 k-points): 19 s on 4 vCPUs (AMD EPYC)."]}}